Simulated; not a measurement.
{"formula": "C15H9F5N2O2", "space_group": "P-1", "property": "relaxed structure and formation energy", "method": {"name": "r²SCAN+rVV10", "program": "dft", "known_error": "On molecular and organic crystals with hydrogen in our tests, none with a Hubbard U, it put 14 formation energies 0.1 eV per atom below their measured enthalpies, and made volumes 5% too small, on average. Its competing phases and elements may have used any of our builds. Put on one zero, their energies agreed within 0.13 meV per atom in nine of ten, but about one magnetic run in fifty ended in another state."}, "notes": ["The hull is built from a list of measured and predicted phases of these elements, in the same method. Most of those were relaxed by a learned potential and then loosely by DFT, which in a few left the potential's cell as it was.", "The formation energy leaves out zero-point energy, which matters with so much hydrogen, and in our tests those of compounds rich in N–H bonds lay 0.06 to 0.19 eV per atom below their measured enthalpies.", "The cohesive energy is relative to free atoms, and not to free molecules.", "An organic compound can lie far above the hull and still keep, since its bonds change only over high barriers.", "The groups are judged by their atoms' distances, and leave out bonds to metals.", "A label such as C1 counts that element's sites, in the structure's order.", "The formation energy is relative to graphite, H₂ molecules, O₂ molecules, N₂ molecules and F₂ molecules.", "Our list of phases has no other structure of this formula, so none was compared.", "In a crystal of molecules, the gap in r²SCAN+rVV10 was typically 35 to 45% narrower than by G₀W₀ in our tests."], "structure": {"cell": {"a": 6.002, "b": 6.95, "c": 15.426, "alpha": 93.54, "beta": 96.28, "gamma": 92.44}, "sites": [["C", "2i", 0.0328, 0.2449, 0.3035], ["C", "2i", 0.0409, 0.7574, 0.3617], ["C", "2i", 0.0582, 0.2507, 0.2147], ["C", "2i", 0.0643, 0.7628, 0.2732], ["C", "2i", 0.1263, 0.8252, 0.8538], ["C", "2i", 0.2016, 0.3089, 0.3685], ["C", "2i", 0.1879, 0.7609, 0.0873], ["C", "2i", 0.2203, 0.808, 0.4252], ["C", "2i", 0.2663, 0.3227, 0.1952], ["C", "2i", 0.2725, 0.8196, 0.2481], ["C", "2i", 0.2866, 0.8119, 0.0043], ["C", "2i", 0.4054, 0.3806, 0.3466], ["C", "2i", 0.4274, 0.8631, 0.3993], ["C", "2i", 0.4368, 0.3882, 0.2592], ["C", "2i", 0.454, 0.8687, 0.3114], ["H", "2i", 0.076, 0.274, 0.7758], ["H", "2i", 0.048, 0.6132, 0.9342], ["H", "2i", 0.1205, 0.288, 0.6189], ["H", "2i", 0.1991, 0.8022, 0.4938], ["H", "2i", 0.3072, 0.9686, 0.0029], ["H", "2i", 0.3856, 0.089, 0.7095], ["H", "2i", 0.4545, 0.7546, 0.0052], ["H", "2i", 0.4619, 0.9064, 0.1528], ["H", "2i", 0.4295, 0.1006, 0.5524], ["O", "2i", 0.0133, 0.6613, 0.085], ["O", "2i", 0.2538, 0.9622, 0.841], ["N", "2i", 0.1383, 0.7384, 0.9291], ["N", "2i", 0.3135, 0.8353, 0.1606], ["F", "2i", 0.1599, 0.8177, 0.6703], ["F", "2i", 0.1674, 0.3058, 0.4522], ["F", "2i", 0.3124, 0.329, 0.1123], ["F", "2i", 0.3706, 0.5382, 0.7632], ["F", "2i", 0.4325, 0.5586, 0.5914]], "relaxed_in": "r²SCAN+rVV10", "before_relaxation": {"source": "a measured one from the Crystallography Open Database", "space_group": "P-1", "cell": {"a": 6.214, "b": 7.246, "c": 15.518, "alpha": 93.01, "beta": 96.52, "gamma": 95.24}, "sites": [["C", "2i", 0.0326, 0.238, 0.2958], ["C", "2i", 0.0525, 0.7497, 0.3592], ["C", "2i", 0.0565, 0.2444, 0.2084], ["C", "2i", 0.0752, 0.7586, 0.2718], ["C", "2i", 0.1273, 0.8284, 0.86], ["C", "2i", 0.1986, 0.3001, 0.3602], ["C", "2i", 0.1996, 0.7523, 0.0887], ["C", "2i", 0.2249, 0.7958, 0.4221], ["C", "2i", 0.2598, 0.3136, 0.1895], ["C", "2i", 0.2783, 0.8136, 0.2482], ["C", "2i", 0.296, 0.8, 0.0056], ["C", "2i", 0.397, 0.3687, 0.3388], ["C", "2i", 0.4272, 0.8497, 0.3978], ["C", "2i", 0.4276, 0.3776, 0.2532], ["C", "2i", 0.4532, 0.8587, 0.3106], ["H", "2i", 0.0437, 0.2717, 0.7702], ["H", "2i", 0.078, 0.627, 0.93], ["H", "2i", 0.0831, 0.2885, 0.6244], ["H", "2i", 0.2059, 0.7908, 0.4806], ["H", "2i", 0.3292, 0.9334, 0.0054], ["H", "2i", 0.4107, 0.1046, 0.7057], ["H", "2i", 0.4305, 0.7425, 0.0032], ["H", "2i", 0.435, 0.886, 0.152], ["H", "2i", 0.4542, 0.1201, 0.56], ["O", "2i", 0.0303, 0.6538, 0.0871], ["O", "2i", 0.2483, 0.9651, 0.8498], ["N", "2i", 0.1447, 0.7351, 0.9312], ["N", "2i", 0.3193, 0.8298, 0.1608], ["F", "2i", 0.1573, 0.8241, 0.6779], ["F", "2i", 0.1676, 0.2942, 0.4438], ["F", "2i", 0.3036, 0.3191, 0.1068], ["F", "2i", 0.3822, 0.5512, 0.7694], ["F", "2i", 0.4422, 0.5711, 0.5993]]}}, "values": {"formation_energy_eV_per_atom": -0.441, "energy_above_hull_meV_per_atom": 313, "cohesive_energy_eV_per_atom": 5.18, "band_gap_eV": 3.36, "gap_is_direct": false, "least_direct_gap_eV": 3.38, "density_g_per_cm3": 1.79, "volume_Å3_per_atom": 9.66, "magnetic_order": "none", "covalent_groups_of_non_metals_per_formula_unit": {"C15H9F5N2O2": 1}, "dimensions_of_bonding": 0, "is_polar": false, "nearest_neighbours_Å": {"H–N": 1.02, "C–H": 1.08, "C–O": 1.23, "C–F": 1.32, "C–C": 1.38}, "neighbours": {"C1, C6, C9, C12 and C14": "1 F at 1.32 to 1.34 Å and 2 C at 1.38 to 1.40 Å", "C2, C4, C8, C13 and C15": "1 H at 1.08 Å and 2 C at 1.39 to 1.40 Å (C–C–C 119 to 121°)", "C3": "3 C (2 at 1.40 and 1 at 1.50 Å)", "C5 and C7": "1 O at 1.23 to 1.24 Å, 1 N at 1.34 to 1.35 Å (O–C–N 123 to 125°) and 1 C at 1.50 to 1.52 Å", "C10": "2 C at 1.40 Å and 1 N at 1.41 Å", "C11": "2 H at 1.09 and 1.10 Å (107° apart), 1 N at 1.43 Å and 1 C at 1.52 Å (N–C–C 110°)", "H1, H3, H4, H5, H6, H7 and H9": "1 C at 1.08 to 1.10 Å", "H2 and H8": "1 N at 1.02 Å, facing 1 O at 1.89 to 1.93 Å (N–H···O 154 to 170°)", "O1 and O2": "1 C at 1.23 to 1.24 Å", "N1 and N2": "1 H at 1.02 Å and 2 C at 1.34 to 1.43 Å (C–N–C 122 to 128°)", "F1, F2, F3, F4 and F5": "1 C at 1.32 to 1.34 Å"}, "lowest_mixture_of_other_formulas": [{"formula": "NH4(HF)3F", "space_group": "R3c", "share_of_atoms": 0.424, "formation_energy_eV_per_atom": -1.365, "structure_is_from": "the Materials Project"}, {"formula": "C", "share_of_atoms": 0.424}, {"formula": "CO2", "space_group": "Pa-3", "share_of_atoms": 0.091, "formation_energy_eV_per_atom": -1.384, "structure_is_from": "the Materials Project"}, {"formula": "NH4HF2", "space_group": "Pmna", "share_of_atoms": 0.04, "formation_energy_eV_per_atom": -1.183, "structure_is_from": "the Materials Project"}, {"formula": "N2", "space_group": "P4_2/mnm", "share_of_atoms": 0.02, "formation_energy_eV_per_atom": -0.047, "structure_is_from": "the Materials Project"}], "energy_above_that_mixture_meV_per_atom": 313}, "measured": ["Measured at an unlisted temperature: a = 6.214 Å, b = 7.246 Å, c = 15.518 Å, α = 93.01°, β = 96.52° and γ = 95.24° (Wang et al., CrystEngComm, 2014; COD 7213699). The relaxed volume is 7.6% smaller. In the measured cell, the relaxed fractional coordinates put every atom but H within 0.16 Å of its measured place, and every H within 0.31 Å. A measured place of H is often rough, above all where it was found with X-rays, which hardly see H and put it too near the atom that it is bonded to."], "notes_on_the_results": {"notes": ["DFT reaches this structure both by itself and after a learned potential has taken the relaxation's first steps. No distortion of lower symmetry was looked for, except any that an order of spins or orbitals brings, so the crystal may be unstable against one.", "Its volume ends 8% smaller than in the measured structure from which it began. The calculation leaves out thermal and zero-point expansion.", "The strongest bonds, judged by their lengths, form separate C₁₅H₉O₂N₂F₅ groups, and the shortest contact between those is H–O at 1.89 Å. Between atoms other than H it is F–F at 2.75 Å.", "No moments survive from a start with parallel spins.", "The band gap is indirect, from Γ to the zone-boundary point k = (0.5, −0.5, 0). The least direct gap lies at the zone-boundary point k = (0.5, −0.5, 0). Here k is in the reciprocal axes of the conventional cell."]}, "run_times": {"relaxation_and_ground_state": ["The learned potential PET-MAD, first guess at the structure, which DFT may not use (66 atoms): 24 s on 4 vCPUs (Intel Xeon).", "r²SCAN+rVV10 single point, 2 runs (66 atoms, spin-polarised): 15 s (18 k-points) and 40 s (16 k-points) on 16 vCPUs.", "r²SCAN+rVV10 relaxation, 5 runs (66 atoms): from 9 s (12 k-points, 2 steps) to 54 s (18 k-points, 14 steps) on 16 vCPUs, summing to 2.3 min.", "r²SCAN+rVV10 single point with band energies, 2 runs (66 atoms, 16 k-points): 15 s (bands at 30 k-points) and 20 s (bands at 61 k-points) on 16 vCPUs (AMD EPYC).", "Together these used 63 vCPU-minutes."]}}